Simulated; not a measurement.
{"formula": "K3Ca2RuO6", "space_group": "C2/m", "property": "phonon spectrum", "method": {"name": "harmonic phonons by finite displacements in r²SCAN", "program": "The DFT code for the forces and phonopy 4.13 for the interpolation, with our own scripts for the force constants and sums", "known_error": "In our tests of r²SCAN on magnetic insulators, mostly with a U, the highest optical frequency at Γ, without any longitudinal shift, was typically 1% from the measured one and at worst 35% (17 crystals), and the entropy, which lacks the spins' part, up to 22% too low (4)."}, "notes": ["The force constants are from frozen waves at 6 distinct wavevectors, on a superlattice that is at least 11 Å across.", "The LO–TO splitting is from Born charges and ε∞ found by perturbation theory with PBEsol+U, on the crystal as relaxed in PBEsol+U, with a U of 3.5 eV on Ru, so the longitudinal modes and the highest frequency are less sure than the rest.", "The sums over the modes are given whether or not the crystal survives to each temperature, and leave out anharmonicity, thermal expansion and the spins' part.", "An instability between the calculated wavevectors could be missed, as could a weak one to a uniform strain.", "The Debye temperature is that of a Debye spectrum with the same mean frequency, and can lie far from the usual one, which rests on the sound waves.", "The dispersion's lines are in the reciprocal axes of the conventional cell, and run from Γ up to the wave that doubles the primitive cell. A point with * is interpolated, which is least sure for the lowest branches, and can make a real mode imaginary. At ζ = 0 the longitudinal modes have their shift for that direction.", "Wavevectors q are in the reciprocal axes of the conventional cell. After ≡ comes the shortest equivalent one.", "The remaining notes are on the crystal's structure and ground state.", "r²SCAN can choose the wrong magnetic order, or give one to a crystal that really has none."], "caution": "The crystal's structure or ground state is in some doubt; see the notes after the results.", "structure": {"cell": {"a": 5.783, "b": 10.006, "c": 6.364, "beta": 107.72}, "sites": [["K", "2a", 0, 0, 0], ["K", "4g", 0, 0.3317, 0], ["Ca", "4h", 0, 0.1666, 0.5], ["Ru", "2d", 0, 0.5, 0.5], ["O", "4i", 0.274, 0, 0.6848], ["O", "8j", 0.2059, 0.3558, 0.6843]], "relaxed_in": "r²SCAN", "starting_structure": "a calculated one from the Alexandria database"}, "values": {"has_imaginary_modes": false, "highest_frequency_cm-1": 595, "optical_frequencies_at_gamma_cm-1": [93, 122, 141, 141, 158, 162, 168, 170, 187, 201, 226, 252, 256, 271, 272, 307, 308, 309, 348, 356, 372, 377, 392, 404, 410, 415, 423, 424, 430, 433, 455, 461, 583], "frequencies_at_zone_boundary_cm-1": {"q = (0, 0, 1/2)": [66, 72, 80, 97, 131, 141, 147, 158, 165, 168, 171, 186, 204, 212, 253, 256, 272, 272, 307, 307, 312, 350, 355, 373, 377, 390, 405, 410, 414, 423, 424, 430, 432, 471, 583, 583], "q = (1, 0, 0) ≡ (0, 1, 0)": [84, 92, 109, 116, 123, 129, 149, 156, 160, 163, 183, 184, 206, 213, 216, 221, 261, 282, 299, 308, 312, 345, 356, 368, 391, 391, 412, 418, 419, 430, 437, 439, 443, 488, 559, 589], "q = (1, 0, 1/2) ≡ (0, 1, 1/2)": [89, 115, 121, 123, 123, 141, 149, 152, 169, 172, 178, 180, 191, 202, 214, 215, 269, 279, 300, 311, 311, 346, 355, 360, 389, 391, 405, 419, 420, 421, 442, 468, 479, 482, 516, 586], "q = (1/2, 1/2, 0)": [91, 101, 106, 108, 124, 146, 150, 155, 177, 179, 184, 187, 190, 203, 212, 218, 264, 279, 299, 310, 313, 347, 356, 365, 391, 391, 414, 415, 424, 425, 436, 448, 452, 485, 551, 589], "q = (1/2, 1/2, 1/2)": [93, 105, 117, 119, 124, 130, 145, 151, 159, 168, 175, 181, 193, 208, 219, 220, 268, 282, 298, 309, 312, 347, 356, 361, 390, 391, 407, 414, 419, 430, 430, 463, 466, 484, 532, 589]}, "dispersion_cm-1": {"(ζ, 0, 0)": {"ζ = 0": [0, 0, 0, 100, 122, 141, 142, 158, 162, 168, 170, 187, 201, 227, 252, 271, 272, 286, 307, 308, 309, 351, 356, 377, 392, 404, 410, 415, 423, 424, 424, 433, 450, 461, 572, 583], "ζ = 1/2*": [91, 99, 101, 116, 130, 139, 151, 153, 165, 173, 183, 184, 194, 209, 215, 228, 260, 285, 298, 309, 312, 353, 360, 362, 383, 391, 405, 415, 428, 430, 433, 434, 456, 497, 547, 591], "ζ = 1": [84, 92, 109, 116, 123, 129, 149, 156, 160, 163, 183, 184, 206, 213, 216, 221, 261, 282, 299, 308, 312, 345, 356, 368, 391, 391, 412, 418, 419, 430, 437, 439, 443, 488, 559, 589]}, "(0, ζ, 0)": {"ζ = 0": [0, 0, 0, 93, 126, 141, 141, 158, 162, 168, 170, 187, 201, 226, 256, 271, 272, 282, 307, 308, 309, 348, 362, 372, 392, 404, 410, 415, 423, 424, 429, 430, 455, 461, 571, 583], "ζ = 1/2*": [49, 63, 100, 102, 127, 138, 146, 150, 154, 162, 180, 186, 213, 220, 225, 227, 280, 283, 304, 308, 312, 347, 362, 377, 379, 395, 406, 421, 421, 425, 431, 451, 454, 463, 567, 586], "ζ = 1": [84, 92, 109, 116, 123, 129, 149, 156, 160, 163, 183, 184, 206, 213, 216, 221, 261, 282, 299, 308, 312, 345, 356, 368, 391, 391, 412, 418, 419, 430, 437, 439, 443, 488, 559, 589]}, "(0, 0, ζ)": {"ζ = 0": [0, 0, 0, 94, 122, 141, 147, 158, 162, 168, 170, 187, 203, 252, 256, 269, 271, 272, 307, 308, 309, 348, 356, 372, 377, 392, 404, 410, 415, 423, 424, 430, 433, 461, 572, 583], "ζ = 1/4*": [40, 42, 87, 91, 112, 143, 145, 158, 161, 164, 172, 186, 204, 247, 254, 255, 272, 272, 307, 307, 311, 352, 353, 374, 374, 391, 409, 410, 410, 423, 424, 431, 432, 467, 577, 584], "ζ = 1/2": [66, 72, 80, 97, 131, 141, 147, 158, 165, 168, 171, 186, 204, 212, 253, 256, 272, 272, 307, 307, 312, 350, 355, 373, 377, 390, 405, 410, 414, 423, 424, 430, 432, 471, 583, 583]}}, "density_of_states": {"bin_width_cm-1": 40, "percent_of_modes": [0, 2, 8, 14, 11, 9, 4, 11, 5, 9, 15, 5, 2, 2, 3]}, "mean_frequency_cm-1": 290, "mean_frequency_by_element_cm-1": {"K": 151, "Ca": 237, "Ru": 244, "O": 385}, "debye_temperature_of_the_mean_frequency_K": 557, "widest_gap_cm-1": 31, "branch_groups": [{"branches": 21, "range_cm-1": [0, 314], "kinetic_energy_percent": {"K": 42, "Ca": 26, "O": 22}}, {"branches": 15, "range_cm-1": [345, 595], "kinetic_energy_percent": {"O": 90}}], "zero_point_energy_meV_per_atom": 54.0, "vibrational_free_energy_meV_per_atom": {"50 K": 54, "100 K": 52, "200 K": 42, "298 K": 23, "600 K": -73, "1000 K": -258}, "vibrational_entropy_J_per_K_mol_atoms": {"50 K": 1.2, "100 K": 5.3, "200 K": 14.5, "298 K": 22.2, "600 K": 37.9, "1000 K": 50.3}, "isochoric_heat_capacity_J_per_K_mol_atoms": {"50 K": 3.1, "100 K": 9.2, "200 K": 17.3, "298 K": 20.8, "600 K": 23.8, "1000 K": 24.5}, "isochoric_specific_heat_at_298_K_J_per_g_K": 0.632, "mean_on_site_force_constant_N_per_m": {"K": 59, "Ca": 149, "Ru": 475, "O": 150}, "rms_displacement_along_one_axis_at_298_K_Å": {"K": 0.108, "Ca": 0.077, "Ru": 0.061, "O": 0.081}, "rms_displacement_along_one_axis_at_0_K_Å": {"K": 0.056, "Ca": 0.045, "Ru": 0.031, "O": 0.056}, "rms_displacement_by_axis_at_298_K_Å": {"K": {"a": 0.115, "b": 0.107, "c": 0.104}, "Ca": {"a": 0.073, "b": 0.073, "c": 0.083}, "Ru": {"a": 0.059, "b": 0.059, "c": 0.066}, "O": {"a": 0.08, "b": 0.08, "c": 0.083}}}, "ground_state": {"method": "r²SCAN", "program": "dft", "energy_above_hull_meV_per_atom": 0, "magnetic_order": "antiferromagnetic"}, "notes_on_the_results": {"notes": ["The optical frequencies at Γ are without the shift of the longitudinal modes, which takes none above the highest.", "The zone's boundary is listed only where a wave doubles the cell. The softest mode there has 37% of its kinetic energy on Ru, 30% on O and 29% on Ca, and moves the atoms mostly along b.", "The forces are those of its calculated antiferromagnetic order at 0 K.", "The remaining notes are on the crystal's structure and ground state.", "Without a U, the gap in r²SCAN of a compound with moments on an open d shell can be several times too narrow.", "The ground state leaves out spin–orbit coupling, which is strong on Ru, and can change or remove the moments, and with them the order and any gap."]}, "run_times": {"this_property": ["r²SCAN single point, 99 runs (spin-polarised): from 15 s (24 atoms, 96 k-points) to 2.3 min (48 atoms, 48 k-points) on 16 vCPUs, summing to 1.7 h.", "PBEsol+U single point (24 atoms, 30 k-points, spin-polarised): 35 s on 4 vCPUs (Intel Xeon).", "PBEsol+U single point (24 atoms, 120 k-points, spin-polarised): 20 s on 16 vCPUs (Intel Xeon).", "PBEsol+U relaxation (24 atoms, 30 k-points, spin-polarised, 5 steps): 13 s on 16 vCPUs (Intel Xeon).", "PBEsol+U single point with band energies, 3 runs (24 atoms, 120 k-points, spin-polarised): from 38 s (bands at 90 k-points) to 70 s (bands at 82 k-points) on 16 vCPUs (Intel Xeon), summing to 2.5 min.", "PBEsol+U DFPT permittivity and Born charges with their ground state (24 atoms, 48 k-points, further k-points of its own for the field's response, spin-polarised): 92 s on 16 vCPUs (Intel Xeon).", "phonopy, phonon spectrum and thermal properties from given force constants (12 atoms): 10 s on 4 vCPUs (Intel Xeon).", "phonopy, phonon density of states from given force constants (12 atoms): 4 s on 4 vCPUs (Intel Xeon).", "phonopy, phonon dispersion from given force constants (12 atoms): 1 s on 4 vCPUs (Intel Xeon).", "Together these used 28 vCPU-hours."]}}